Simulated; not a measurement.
{"reaction": "[Ce(H₂O)₈]³⁺ + C₉H₆NO⁻ ⇌ [Ce(C₉H₆NO)(H₂O)₆]²⁺ + 2 H₂O", "what": "Binding of C₉H₆NO⁻, to give Ce(III) with 1 × 8-hydroxyquinolinate, at a net charge of +2", "ligand": {"name": "8-hydroxyquinolinate", "as_a_neutral_molecule": "C₉H₇NO", "SMILES_without_its_movable_protons,_and_with_its_donors_numbered": "[O-:1]c1cccc2ccc[n:2]c12"}, "about": "An equilibrium in water at 25 °C and infinite dilution, of the sort that decides what wet etches, cleans and polishes dissolve and keep in solution. A complex here has one central atom, and is given in its lowest form found, with whatever number of bound waters that has. Ions and ligands are crossed to fill series, so many of these species would really precipitate, polymerise or react further, or form too slowly to be seen, and none of that is considered.", "series": ["Binding of C₉H₆NO⁻, to give M(III) with 1 × 8-hydroxyquinolinate, at a net charge of +2", "Binding of L, with a charge of −1, to give Ce(III) with 1 × L, at a net charge of +2", "Binding of C₉H₆NO⁻, to give Ce(III) with n × 8-hydroxyquinolinate, at a net charge of +3 − n"], "method": {"solvent": "There are two models of the water, both inside a continuum. The fuller one gives each solute 12 explicit outer waters, beyond any that are bound to its centre. The other has no outer waters. The continuum has no hydrogen bonds, and hydrates small or highly charged ions too weakly, so without outer waters a reaction that neutralises charge is often too favourable by many powers of ten.", "structures": "The learned potential OrbMol-v2, with a cheap continuum and corrections from DFT, searched the number of bound waters, the donors, the protons' places, the shape and the conformation. The lowest forms were then relaxed in B3LYP-D4 by PySCF, in C-PCM water with SMD's radii, with def2-SVP on H to F, def2-TZVP on heavier atoms (less the main groups' f functions), and diffuse functions on N, chalcogens and halogens. They were ranked by their free energy in ωB97M-V, the main method, less 8 kJ/mol for each bound water, which is our estimate of its gain from outer waters. The lowest was given outer waters, as were any close second and any likely form with one or two more bound waters, which may last only among outer ones. The lowest of those was then taken, by that method and the potential's vibrations, or by DFT's own where those were in doubt. It's used in every method. The model with no outer waters uses the form from which that cluster was begun, which needn't be its own lowest. Except under its clusters, a species is described below as it is with no outer waters.", "outer_waters": "The learned potential searched about 250 arrangements of the outer waters on that form, and B3LYP-D4 relaxed the whole of the likeliest cluster in which the solute keeps its protons and ligands. Its vibrations are from one-sided differences of DFT's forces, less the potential's estimate of their anharmonic error. A solute X has the chemical potential of X(H₂O)₁₂, less that of (H₂O)₁₂ at a twelfth of the liquid's concentration. One minimum so stands for the liquid's many arrangements. Bound waters may come off as it relaxes, which leaves more than 12 outer ones, and those further ones are subtracted at water's own chemical potential. The solute's conformation isn't searched again among the waters, so it may keep an inner hydrogen bond that they would really open. A free ligand, or an ion with only water's ligands, usually has the mean of two or three independent searches. Any CCSD(T) value with outer waters is ωB97M-V's, plus what CCSD(T) changes in the reaction without them, in which each proton is for this counted as H₃O⁺ less H₂O. There is none if a species has another form among the waters.", "free_energies": "All methods share the terms for nuclear motion: a rigid rotor with B3LYP-D4's unscaled harmonic vibrations, from differences of its forces, with Grimme's free-rotor entropy for modes under about 100 cm⁻¹. Small imaginary wavenumbers, which waters' nearly free turns often give, count as real. The terms include the spin's multiplicity and the symmetry number, which for a complex and its clusters is that of its donors on the nearest ideal polyhedron, halved if it's chiral and its ligand isn't. A linear complex has the whole molecule's, if that is larger. Other forms, conformers and orbital degeneracy aren't counted. Solutes are at 1 mol/L, and water is the pure liquid.", "stand_ins": "So it searched again, with a closed-shell element standing in for the centre, for the forms and outer waters of [Ce(H₂O)₈]³⁺, and for the forms and outer waters of [Ce(C₉H₆NO)(H₂O)₆]²⁺. DFT relaxed both results with the real element, and the second was taken if it was clearly lower or a new form.", "energies": "Final energies are single points by PySCF, in the def2-TZVPD basis with density fitting, in SMD's continuum of water at 25 °C, with SMD18's radii for Br and I and at least 2 Å for each metal. Elements past Kr have def2's scalar-relativistic core potentials, and there is no other relativity, no spin–orbit coupling and no counterpoise correction. The second continuum is C-PCM, with 1.2 times the van der Waals radii (1.32 Å for H, and at least 2.4 Å for metals) and no surface tensions. The values in a vacuum are on the same structures. There most ions with two or more negative charges don't bind their last electrons, which only the basis holds in. Ce has def2-TZVP, with no diffuse functions. Open shells are unrestricted. Several fillings of the centre's open shell were tried where its levels lie close. ", "water": "With outer waters, a water molecule's chemical potential is the step from (H₂O)₁₂ to (H₂O)₁₃, by the means of about 16 searches of each. Without them, it's that of one molecule in the continuum, at 55.34 mol/L.", "properties": "Charges, spins and Wiberg's bond orders are of ωB97M-V's orbitals in SMD, in intrinsic atomic orbitals that are built on the free atoms' Hartree–Fock orbitals. The frontier levels are that calculation's too, where the lowest empty one is often a diffuse state, and the dipole is about the centre of mass.", "tests": "Of 464 species that were searched again with twice the starts, 13 came out over 14 kJ/mol lower with outer waters, which is 2.5 powers of ten in a constant, and 13 as much higher. The largest fall was 25 kJ/mol. Of 925 searches of outer waters on ions that had several, 1 ended over 25 kJ/mol above their middle one, or the lower of two. Such a stray is left out, but wouldn't be noticed in a complex with a ligand, which nearly always has only one. In 189 reactions with no outer waters, ωB97M-V/def2-QZVPPD was 2.9 kJ/mol from the main method on average (4.2% of their free energies' mean size). In 189 reactions with no outer waters, ωB97M-V by Psi4 was 0.9 kJ/mol from the main method on average (1.3% of their free energies' mean size).", "runs": "The runs below include those on rival forms, whose warnings needn't apply to the forms that are used."}, "results": [{"model": "with 12 outer waters", "equation": "[Ce(H₂O)₈]³⁺ + C₉H₆NO⁻ ⇌ [Ce(C₉H₆NO)(H₂O)₆]²⁺ + 2 H₂O", "known_error": "Against 553 binding constants that were measured, or follow from measured constants, ωB97M-V's values with 12 outer waters were 2.5 powers of ten off on average (50% of their mean size), with a mean error of +1.8. The other methods' average misses were: PBE0-D3(BJ) 3.3, r²SCAN-D4 2.9, CCSD(T) 2.5 (on 131). Between like-charged cases that differ only in the ion or the ligand, the 2741 changes were off by 67% of their measured mean size, and 92% of the 1754 of a power of ten or more had the right sign. Within one oxidation state, the 2708 changes were off by 67% of their measured mean size, and 92% of the 1736 of a power of ten or more had the right sign. The check of ωB97M-V, whose marks were 2 powers of ten, 50% and 85%, was missed. For the 172 with a ligand that we class, like this one, as binding by two donors, the mean error was +2.3, with a standard deviation of 1.8. For the 51 with this case's charges, the mean error was +0.3, with a standard deviation of 2.1. For the 12 with this ion, the mean error was +1.8, with a standard deviation of 2.0. For the 4 with this ligand, the mean error was +1.2.", "scatter": "Independent searches of one solute's outer waters scatter by about 6 kJ/mol, which here is a standard deviation of about 1.4 in the value.", "log₁₀ K of binding": {"ωB97M-V": 8.0, "PBE0-D3(BJ)": 9.5, "r²SCAN-D4": 7.6}, "agreement": "The 3 methods agree in sign, and span 1.9, or 24% of ωB97M-V's value. They share the structures and the model of the water, whose errors aren't in that spread."}, {"model": "with no outer waters", "equation": "[Ce(H₂O)₈]³⁺ + C₉H₆NO⁻ ⇌ [Ce(C₉H₆NO)(H₂O)₆]²⁺ + 2 H₂O", "known_error": "Against 553 binding constants that were measured, or follow from measured constants, ωB97M-V's values with no outer waters were 9.3 powers of ten off on average (185% of their mean size), with a mean error of +9.3. The other methods' average misses were: PBE0-D3(BJ) 10.0, r²SCAN-D4 10.1, LC-ωPBE-D3(BJ) 10.4, CCSD(T) 9.1 (on 188). Between like-charged cases that differ only in the ion or the ligand, the 2741 changes were off by 121% of their measured mean size, and 93% of the 1754 of a power of ten or more had the right sign. Within one oxidation state, the 2708 changes were off by 120% of their measured mean size, and 93% of the 1736 of a power of ten or more had the right sign. The check of ωB97M-V, whose marks were 2 powers of ten, 50% and 85%, was missed. For the 172 with a ligand that we class, like this one, as binding by two donors, the mean error was +9.8, with a standard deviation of 4.6. For the 51 with this case's charges, the mean error was +10.5, with a standard deviation of 5.4. For the 12 with this ion, the mean error was +8.8, with a standard deviation of 4.4. For the 4 with this ligand, the mean error was +11.1.", "log₁₀ K of binding": {"ωB97M-V": 13.8, "PBE0-D3(BJ)": 14.5, "r²SCAN-D4": 13.6, "LC-ωPBE-D3(BJ)": 15.2}, "agreement": "The 4 methods agree in sign, and span 1.6, or 12% of ωB97M-V's value. They share the structures and the model of the water, whose errors aren't in that spread.", "in_another_continuum": {"ωB97M-V in C-PCM": 22.4}}], "free_energy's_parts_kJ_per_mol": {"ωB97M-V energy in a vacuum": -1281.6, "ωB97M-V SMD solvation": 1203.5, "B3LYP-D4 nuclear motion, with spin and symmetry": -0.7, "total with no outer waters": -78.9, "ωB97M-V change to the model with outer waters": 33.0, "total with 12 outer waters": -45.9}, "species": [{"species": "[Ce(H₂O)₈]³⁺", "spin": "doublet", "spins_tried": ["doublet"], "ωB97M-V_⟨S²⟩": 0.75, "coordination_number": 8, "shape": "square antiprismatic", "bonds_to_the_centre": [{"donor": "H₂O", "B3LYP-D4_lengths_Å": [2.553, 2.557, 2.558, 2.562, 2.57, 2.571, 2.587, 2.587], "ωB97M-V_bond_orders": [0.32, 0.32, 0.32, 0.32, 0.31, 0.31, 0.3, 0.3]}], "ωB97M-V_charges_e": {"Ce": 1.59, "H₂O, on average": 0.18}, "ωB97M-V_spin_on_the_centre": 1.0, "most_positive_proton": {"on": "O", "ωB97M-V_charge_e": 0.432, "B3LYP-D4_bond_length_Å": 0.971}, "ωB97M-V_levels_eV": {"highest filled": -9.406, "lowest empty": 0.148}, "ωB97M-V_dipole_D": 0.64, "ωB97M-V_SMD_solvation_energy_kJ_per_mol": -1853.2, "B3LYP-D4_zero_point_energy_kJ_per_mol": 493.0, "symmetry_number": 8, "searched": {"relaxations by the learned potential": 528, "constitutions ranked by DFT": 22, "forms that DFT began to relax": 13}, "other_forms": [{"form": "[Ce(H₂O)₉]³⁺", "spin": "doublet", "shape": "tricapped trigonal prismatic", "donors": {"H₂O": 9}, "free_energy_above_it_with_no_outer_waters_kJ_per_mol": {"ωB97M-V": -2.5, "PBE0-D3(BJ)": 3.0, "r²SCAN-D4": -5.6, "LC-ωPBE-D3(BJ)": 4.5}}, {"form": "[Ce(H₂O)₇]³⁺", "spin": "doublet", "shape": "capped octahedral", "donors": {"H₂O": 7}, "free_energy_above_it_with_no_outer_waters_kJ_per_mol": {"ωB97M-V": 10.2, "PBE0-D3(BJ)": 6.1, "r²SCAN-D4": 14.4, "LC-ωPBE-D3(BJ)": 4.2}}], "forms_compared_with_outer_waters": {"about": "Each is from its own search, and as DFT left it. ", "forms": [{"form": "[Ce(H₂O)₈]³⁺", "spin": "doublet", "shape": "square antiprismatic", "donors": {"H₂O": 8}}, {"form": "[Ce(H₂O)₉]³⁺", "spin": "doublet", "shape": "capped square antiprismatic", "donors": {"H₂O": 9}}]}, "its_clusters_with_outer_waters": [{"hydrogen_bonds_given_to_the_outer_waters": 15, "hydrogen_bonds_taken_from_them": 6, "ωB97M-V_charge_on_them_e": 0.63, "B3LYP-D4_bonds_to_the_centre_Å": {"H₂O": [2.527, 2.54, 2.597, 2.598, 2.6, 2.601, 2.615, 2.618]}, "ωB97M-V_chemical_potential_less_that_with_no_outer_waters_kJ_per_mol": -4.1}, {"hydrogen_bonds_given_to_the_outer_waters": 15, "hydrogen_bonds_taken_from_them": 2, "ωB97M-V_charge_on_them_e": 0.85, "B3LYP-D4_bonds_to_the_centre_Å": {"H₂O": [2.527, 2.531, 2.538, 2.554, 2.568, 2.568, 2.625, 2.665]}, "ωB97M-V_chemical_potential_less_that_with_no_outer_waters_kJ_per_mol": -20.2}]}, {"species": "C₉H₆NO⁻", "spin": "singlet", "ωB97M-V_most_negative_donor's_charge_e": -0.83, "ωB97M-V_levels_eV": {"highest filled": -7.036, "lowest empty": 0.799}, "ωB97M-V_dipole_D": 12.51, "ωB97M-V_SMD_solvation_energy_kJ_per_mol": -272.2, "B3LYP-D4_zero_point_energy_kJ_per_mol": 333.5, "symmetry_number": 1, "searched": {"relaxations by the learned potential": 132, "constitutions ranked by DFT": 1, "forms that DFT began to relax": 2}, "its_clusters_with_outer_waters": [{"hydrogen_bonds_given_to_the_outer_waters": 0, "hydrogen_bonds_taken_from_them": 4, "ωB97M-V_charge_on_them_e": -0.4, "ωB97M-V_chemical_potential_less_that_with_no_outer_waters_kJ_per_mol": -20.0}, {"hydrogen_bonds_given_to_the_outer_waters": 0, "hydrogen_bonds_taken_from_them": 4, "ωB97M-V_charge_on_them_e": -0.38, "ωB97M-V_chemical_potential_less_that_with_no_outer_waters_kJ_per_mol": -22.4}, {"hydrogen_bonds_given_to_the_outer_waters": 0, "hydrogen_bonds_taken_from_them": 4, "ωB97M-V_charge_on_them_e": -0.4, "ωB97M-V_chemical_potential_less_that_with_no_outer_waters_kJ_per_mol": -19.9}]}, {"species": "[Ce(C₉H₆NO)(H₂O)₆]²⁺", "spin": "doublet", "spins_tried": ["doublet"], "ωB97M-V_⟨S²⟩": 0.751, "coordination_number": 8, "shape": "square antiprismatic", "bonds_to_the_centre": [{"donor": "phenolic O of C₉H₆NO", "B3LYP-D4_lengths_Å": [2.32], "ωB97M-V_bond_orders": [0.61]}, {"donor": "ring N of C₉H₆NO", "B3LYP-D4_lengths_Å": [2.676], "ωB97M-V_bond_orders": [0.31]}, {"donor": "H₂O", "B3LYP-D4_lengths_Å": [2.588, 2.592, 2.6, 2.605, 2.607, 2.64], "ωB97M-V_bond_orders": [0.3, 0.3, 0.29, 0.28, 0.28, 0.27]}], "ωB97M-V_charges_e": {"Ce": 1.47, "C₉H₆NO": -0.43, "H₂O, on average": 0.16}, "ωB97M-V_spin_on_the_centre": 1.01, "most_positive_proton": {"on": "O", "ωB97M-V_charge_e": 0.429, "B3LYP-D4_bond_length_Å": 0.97}, "ωB97M-V_levels_eV": {"highest filled": -7.842, "lowest empty": 0.171}, "ωB97M-V_dipole_D": 15.74, "ωB97M-V_SMD_solvation_energy_kJ_per_mol": -860.3, "B3LYP-D4_zero_point_energy_kJ_per_mol": 709.9, "symmetry_number": 0.5, "searched": {"relaxations by the learned potential": 288, "constitutions ranked by DFT": 59, "forms that DFT began to relax": 21}, "other_forms": [{"form": "[Ce(C₉H₆NO)(H₂O)₈]²⁺", "spin": "doublet", "shape": "tricapped trigonal prismatic", "donors": {"phenolic O of C₉H₆NO": 1, "H₂O": 8}, "free_energy_above_it_with_no_outer_waters_kJ_per_mol": {"ωB97M-V": 22.6, "PBE0-D3(BJ)": 25.2, "r²SCAN-D4": 14.0, "LC-ωPBE-D3(BJ)": 32.2}}, {"form": "[Ce(C₉H₆NO)(H₂O)₇]²⁺", "spin": "doublet", "shape": "dodecahedral", "donors": {"phenolic O of C₉H₆NO": 1, "H₂O": 7}, "free_energy_above_it_with_no_outer_waters_kJ_per_mol": {"ωB97M-V": 20.0, "PBE0-D3(BJ)": 17.3, "r²SCAN-D4": 14.2, "LC-ωPBE-D3(BJ)": 22.9}}], "B3LYP-D4_harmonic_wavenumbers_cm⁻¹": "20 38 42 58 60 71 73 74 76 84 89 92 95 108 109 112 118 124 128 155 180 182 200 206 215 224 238 244 247 253 269 273 282 287 290 337 355 356 369 389 400 413 418 442 488 491 509 563 609 615 668 745 774 813 817 866 908 913 986 1009 1028 1062 1082 1115 1140 1177 1240 1255 1313 1354 1410 1426 1442 1495 1538 1566 1566 1570 1570 1571 1572 1619 1634 1654 3175 3188 3189 3197 3198 3215 3755 3756 3757 3758 3758 3760 3833 3834 3835 3836 3836 3841", "B3LYP-D4_atoms_Å": "Ce 0.000 0.000 0.000; O 0.746 -1.997 0.916; C 0.003 -3.051 1.200; C 0.525 -4.272 1.628; C -0.321 -5.367 1.922; C -1.696 -5.276 1.801; C -2.275 -4.053 1.369; C -3.673 -3.856 1.216; C -4.153 -2.633 0.794; C -3.234 -1.595 0.515; N -1.925 -1.744 0.643; C -1.428 -2.943 1.067; H 1.608 -4.371 1.736; H 0.132 -6.305 2.254; H -2.345 -6.124 2.030; H -4.355 -4.681 1.437; H -5.222 -2.453 0.669; H -3.592 -0.620 0.177; O -1.228 0.994 2.050; O 0.508 2.571 -0.319; O -0.575 -1.434 -2.081; O 2.088 -0.022 -1.548; O 1.943 0.729 1.578; O -2.056 1.148 -1.113; H -0.737 1.661 2.556; H -1.552 0.359 2.708; H 1.437 2.852 -0.330; H 0.107 2.983 -1.101; H 0.070 -1.402 -2.806; H -0.728 -2.378 -1.918; H 2.466 -0.898 -1.726; H 2.830 0.513 -1.225; H 2.130 0.071 2.267; H 1.829 1.568 2.052; H -2.636 0.557 -1.619; H -2.646 1.625 -0.508", "forms_compared_with_outer_waters": {"about": "Each is from its own search, and as DFT left it. Their free energies are by ωB97M-V and the learned potential's vibrations, and are unsure by about 10 kJ/mol. ", "forms": [{"form": "[Ce(C₉H₆NO)(H₂O)₆]²⁺", "spin": "doublet", "shape": "square antiprismatic", "donors": {"phenolic O of C₉H₆NO": 1, "ring N of C₉H₆NO": 1, "H₂O": 6}, "free_energy_kJ_per_mol": 0}, {"form": "[Ce(C₉H₆NO)(H₂O)₇]²⁺", "spin": "doublet", "shape": "square antiprismatic", "donors": {"phenolic O of C₉H₆NO": 1, "H₂O": 7}, "free_energy_kJ_per_mol": 32}]}, "its_clusters_with_outer_waters": [{"hydrogen_bonds_given_to_the_outer_waters": 11, "hydrogen_bonds_taken_from_them": 8, "ωB97M-V_charge_on_them_e": 0.25, "B3LYP-D4_bonds_to_the_centre_Å": {"phenolic O of C₉H₆NO": [2.402], "ring N of C₉H₆NO": [2.675], "H₂O": [2.574, 2.59, 2.603, 2.619, 2.634, 2.664]}, "ωB97M-V_chemical_potential_less_that_with_no_outer_waters_kJ_per_mol": -18.0}], "the_first_cluster's_B3LYP-D4_atoms_Å": "Ce 0.000 0.000 0.000; O 0.811 -2.022 1.012; C 0.061 -3.079 1.300; C 0.589 -4.301 1.709; C -0.258 -5.399 2.003; C -1.631 -5.300 1.897; C -2.212 -4.072 1.480; C -3.611 -3.870 1.345; C -4.091 -2.643 0.938; C -3.171 -1.609 0.649; N -1.862 -1.766 0.753; C -1.366 -2.963 1.174; H 1.673 -4.401 1.805; H 0.196 -6.341 2.321; H -2.282 -6.147 2.126; H -4.293 -4.694 1.570; H -5.161 -2.455 0.832; H -3.527 -0.631 0.318; O -1.344 0.784 2.087; O 0.534 2.500 -0.747; O -0.414 -1.692 -1.917; O 2.249 -0.047 -1.341; O 1.768 1.032 1.656; O -2.012 0.907 -1.324; H -0.866 1.483 2.598; H -1.599 0.095 2.720; H 1.504 2.645 -0.703; H 0.270 2.572 -1.697; H 0.185 -1.501 -2.676; H -0.268 -2.655 -1.724; H 2.730 -0.845 -0.998; H 2.790 0.737 -1.100; H 2.128 0.305 2.230; H 1.324 1.680 2.248; H -2.590 0.216 -1.726; H -2.558 1.472 -0.718; O 1.614 -1.192 -3.704; H 1.640 -0.715 -4.547; H 1.969 -0.582 -3.014; O -3.118 2.419 0.637; H -2.496 3.179 0.655; H -2.700 1.792 1.265; O -0.908 4.157 0.848; H -0.349 3.657 0.200; H -0.802 5.095 0.630; O 3.128 -2.394 -0.349; H 2.999 -2.950 -1.149; H 2.270 -2.400 0.147; O -0.585 2.291 -3.215; H -1.056 3.061 -3.567; H -1.246 1.806 -2.666; O 0.132 -4.344 -1.657; H 0.301 -4.580 -0.730; H 1.025 -4.243 -2.061; O 2.566 -1.204 2.933; H 3.454 -1.457 2.595; H 1.939 -1.623 2.293; O 3.238 2.268 -0.238; H 4.050 2.765 -0.062; H 2.922 1.899 0.622; O 2.543 -3.619 -2.777; H 2.301 -2.807 -3.281; H 3.136 -4.131 -3.346; O -3.020 -1.240 -2.681; H -3.614 -1.848 -2.215; H -2.110 -1.550 -2.457; O 0.147 2.841 2.986; H -0.209 3.492 2.332; H 0.157 3.280 3.849; O 4.935 -2.045 1.671; H 4.404 -2.218 0.857; H 5.534 -1.321 1.432"}], "run_times": ["a search by a learned potential (OrbMol-v2, with a cheap continuum), with single points by B3LYP-D4 in C-PCM water in PySCF, 4 runs (3 to 42 atoms): 18 to 3,942 s each on 8 vCPUs (AMD EPYC).", "relaxation of the likeliest forms by B3LYP-D4 in C-PCM water, in PySCF, 3 runs (28 to 31 atoms): 551 to 1,688 s each on 16 vCPUs (Intel Xeon).", "a search by a learned potential (OrbMol-v2, with a cheap continuum), with single points and forces by B3LYP-D4 in C-PCM water in PySCF, 2 runs (31 to 42 atoms): 680 to 4,805 s each on 8 vCPUs (AMD EPYC, Intel Xeon).", "a search by a learned potential (OrbMol-v2, with a cheap continuum and a closed-shell stand-in for the centre), with single points by B3LYP-D4 in C-PCM water in PySCF (28 atoms): 506 s on 8 vCPUs (AMD EPYC).", "a search by a learned potential (OrbMol-v2, with a cheap continuum and a closed-shell stand-in for the centre), with single points and forces by B3LYP-D4 in C-PCM water in PySCF (28 atoms): 740 s on 8 vCPUs (AMD EPYC).", "relaxation of the likeliest forms by B3LYP-D4 in C-PCM water, in PySCF, 2 runs (17 to 19 atoms): 82 to 372 s each on 8 vCPUs (AMD EPYC).", "relaxation of the likeliest forms by B3LYP-D4 in C-PCM water, in PySCF (3 atoms): 17 s on 4 vCPUs (AMD EPYC).", "vibrations by B3LYP-D4 in C-PCM water, in PySCF (3 atoms): 5 s on 4 vCPUs (AMD EPYC).", "def2-TZVPD single points in PySCF, in four functionals in SMD water, and in ωB97M-V also in C-PCM and a vacuum, 5 runs (3 to 25 atoms): 11 to 1,155 s each on 4 vCPUs (AMD EPYC, Intel Xeon).", "def2-TZVPD single points in PySCF, in four functionals in SMD water, and in ωB97M-V also in C-PCM and a vacuum, 4 runs (28 to 30 atoms): 748 to 1,976 s each on 8 vCPUs (AMD EPYC, Intel Xeon).", "vibrations by B3LYP-D4 in C-PCM water, in PySCF, 10 runs (28 to 42 atoms): 1,016 to 2,802 s each on 32 vCPUs (AMD EPYC, Intel Xeon).", "vibrations by B3LYP-D4 in C-PCM water, in PySCF, 3 runs (17 to 25 atoms): 358 to 1,107 s each on 16 vCPUs (AMD EPYC).", "a search of outer waters by a learned potential (OrbMol-v2, with a cheap continuum), 9 runs (53 to 78 atoms): 682 to 2,050 s each on 32 vCPUs (AMD EPYC, Intel Xeon).", "relaxation with outer waters by B3LYP-D4 in C-PCM water, in PySCF, 12 runs (61 to 78 atoms): 1,302 to 9,282 s each on 32 vCPUs (AMD EPYC, Intel Xeon).", "a search of outer waters by a learned potential (OrbMol-v2, with a cheap continuum), with a closed-shell stand-in for the centre, 6 runs (61 to 78 atoms): 1,698 to 3,082 s each on 32 vCPUs (AMD EPYC).", "def2-TZVPD single points in PySCF, in three functionals in SMD water, 7 runs (53 to 64 atoms): 649 to 1,954 s each on 32 vCPUs (AMD EPYC, Intel Xeon).", "vibrations with outer waters by B3LYP-D4 in C-PCM water, in PySCF, 25 runs (53 to 72 atoms): 1,489 to 5,901 s each on 32 vCPUs (AMD EPYC, Intel Xeon).", "relaxation with outer waters by B3LYP-D4 in C-PCM water, in PySCF, 3 runs (53 atoms): 499 to 1,188 s each on 16 vCPUs (AMD EPYC, Intel Xeon).", "relaxation of the likeliest forms by B3LYP-D4 in C-PCM water, in PySCF, 3 runs (39 to 42 atoms): 2,418 to 10,470 s each on 32 vCPUs (AMD EPYC, Intel Xeon).", "a search by a learned potential, with no result as it passed its time limit: 5,404 s on 8 vCPUs (Intel Xeon).", "a search by a learned potential (OrbMol-v2, with a cheap continuum and a closed-shell stand-in for the centre), with single points and forces by B3LYP-D4 in C-PCM water in PySCF (42 atoms): 3,817 s on 32 vCPUs (Intel Xeon).", "def2-TZVPD single points in PySCF, in four functionals in SMD water, and in ωB97M-V also in C-PCM and a vacuum, 7 runs (33 to 42 atoms): 1,020 to 2,701 s each on 16 vCPUs (AMD EPYC, Intel Xeon).", "def2-TZVPD single points in PySCF, in three functionals in SMD water, 2 runs (72 to 78 atoms): 2,408 to 3,629 s each on 60 vCPUs (Intel Xeon)."]}